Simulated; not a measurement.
{"formula": "FeIr5", "space_group": "Cm", "property": "magnetic moments under pressure", "method": {"name": "r²SCAN, from cells of slightly less and more volume with the shape and atoms relaxed, at 0 K", "program": "dft", "known_error": "In our tests of r²SCAN on three strongly magnetic metals, the net moment's fall with pressure was within 12% of the measured one in two of them, but three times too small in YFe₂, and in 29 crystals whose d ln m/d ln V was 1 or more, another meta-GGA found no magnetic order in half, and typically differed by a factor of two in the rest."}, "notes": ["The values leave out spin–orbit coupling.", "The remaining notes are on the crystal's structure and ground state.", "r²SCAN puts the magnetic metals Cr, Fe and Co too low in energy beside many of their compounds, so one that has been made can seem unstable, most of all where that element is among its competing phases.", "r²SCAN can give a metal moments that are too large, or that the real one lacks, and can choose the wrong order."], "caution": "The crystal's structure or ground state is in some doubt; see the notes after the results.", "values": {"log_moment_slope_with_log_volume": 0.79, "hydrostatic_bulk_modulus_GPa": 328}, "structure": {"cell": {"a": 9.837, "b": 2.72, "c": 6.476, "beta": 104.68}, "sites": [["Fe", "2a", 0, 0, 0], ["Ir", "2a", 0.0553, 0, 0.6143], ["Ir", "2a", 0.3342, 0, 0.6754], ["Ir", "2a", 0.3894, 0, 0.2767], ["Ir", "2a", 0.6658, 0, 0.3317], ["Ir", "2a", 0.7234, 0, 0.9509]], "relaxed_in": "r²SCAN", "starting_structure": "a calculated one from the Alexandria database"}, "ground_state": {"method": "r²SCAN", "program": "dft", "energy_above_hull_meV_per_atom": 54, "magnetic_order": "antiferromagnetic"}, "notes_on_the_results": {"notes": ["With 2% less and more volume (steps of 0.02 in ln V), and the shape and atoms relaxed, in the same magnetic order, the pressure changes by +6.87 and −6.23 GPa, which is a bulk modulus of 328 GPa. Each 1% of volume changes a by 0.30%, b by 0.33% and c by 0.36%, and the angles too.", "The integral of the spin density's size, which is 0.70 μB per atom, changes by −1.63% when squeezed and by +1.54% when stretched, so d ln m/d ln V is 0.79.", "The remaining notes are on the crystal's structure and ground state.", "Another structure of this formula, one from Alexandria in space group Cmmm, lies 32 meV per atom below the crystal."]}, "run_times": {"this_property": ["r²SCAN relaxation in a fixed cell, 9 runs (12 atoms, 540 k-points, spin-polarised): from 64 s (2 steps) to 2.2 min (4 steps) on 16 vCPUs (Intel Xeon), summing to 13 min."]}}